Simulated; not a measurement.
{"formula": "Sr2AgAu4Al3", "space_group": "P-4m2", "property": "relaxed structure and formation energy", "method": {"name": "r²SCAN", "program": "our DFT code", "known_error": "On alloys and other crystals with few anions or none in our tests, it missed measured formation enthalpies by 0.05 eV per atom and volumes by 1.5% on average. Its competing phases and elements may have used any of our builds. Put on one zero, their energies agreed within 0.13 meV per atom in nine of ten, but about one magnetic run in fifty ended in another state."}, "notes": ["A learned potential took the relaxation's first steps, and DFT finished it. No distortion of lower symmetry was looked for, except any that an order of spins or orbitals brings, so the crystal may be unstable against one.", "The values with spin–orbit coupling rest on a further run, with no atom moved. All the others leave it out. In our tests on six compounds, our DFT code and VASP differed by 0.01 eV per atom on average in the coupling's effect on the formation energy.", "The hull is built from a list of measured and predicted phases of these elements, in the same method. Most of those were relaxed by a learned potential and then loosely by DFT, which in a few left the potential's cell as it was.", "In our tests the cohesive energies of 22 transition metals missed by 0.4 eV per atom on average, and a compound carries its elements' errors in proportion.", "The states at the Fermi level are averaged over about 0.1 eV.", "A label such as Au1 counts that element's sites, in the structure's order.", "The formation energy is relative to fcc Sr (ferromagnetic in r²SCAN, unlike the real metal; the moments lower that metal by about 8 meV per Sr atom), fcc Ag, fcc Au and fcc Al.", "Our list of phases has no other structure of this formula, so none was compared."], "structure": {"cell": {"a": 4.509, "c": 10.712}, "sites": [["Sr", "2g", 0, 0.5, 0.2501], ["Ag", "1a", 0, 0, 0], ["Au", "1c", 0.5, 0.5, 0.5], ["Au", "1d", 0, 0, 0.5], ["Au", "2g", 0, 0.5, 0.8554], ["Al", "1b", 0.5, 0.5, 0], ["Al", "2g", 0, 0.5, 0.6187]], "relaxed_in": "r²SCAN", "before_relaxation": {"source": "a calculated one from the Alexandria database", "space_group": "P-4m2", "cell": {"a": 4.6, "c": 10.592}, "sites": [["Sr", "2g", 0, 0.5, 0.2501], ["Ag", "1a", 0, 0, 0], ["Au", "1c", 0.5, 0.5, 0.5], ["Au", "1d", 0, 0, 0.5], ["Au", "2g", 0, 0.5, 0.8545], ["Al", "1b", 0.5, 0.5, 0], ["Al", "2g", 0, 0.5, 0.6156]]}}, "values": {"formation_energy_eV_per_atom": -0.607, "energy_above_hull_meV_per_atom": 45, "cohesive_energy_eV_per_atom": 3.7, "band_gap_eV": 0.0, "states_at_fermi_level_per_eV_per_atom": 0.42, "unenhanced_sommerfeld_coefficient_mJ_per_K2_per_mol_of_atoms": 0.99, "density_g_per_cm3": 8.78, "volume_Å3_per_atom": 21.77, "magnetic_order": "none", "formation_energy_with_spin_orbit_eV_per_atom": -0.625, "band_gap_with_spin_orbit_eV": 0.0, "states_at_fermi_level_with_spin_orbit_per_eV_per_atom": 0.41, "dimensions_of_bonding": 3, "is_polar": false, "nearest_neighbours_Å": {"Au–Al": 2.54, "Ag–Au": 2.74, "Sr–Au": 3.38}, "neighbours": {"Sr": "8 Au (4 at 3.38 and 4 at 3.50 Å), 6 Al (4 at 3.48 and 2 at 3.50 Å) and 2 Ag at 3.50 Å", "Ag": "4 Au at 2.74 Å, 4 Al at 3.19 Å and 4 Sr at 3.50 Å [distorted cuboctahedron]", "Au1 and Au2": "4 Al at 2.59 Å, 4 Au at 3.19 Å and 4 Sr at 3.50 Å [distorted cuboctahedron]", "Au3": "3 Al (1 at 2.54 and 2 at 2.74 Å), 2 Ag at 2.74 Å and 4 Sr at 3.38 Å", "Al1": "4 Au at 2.74 Å, 4 Ag at 3.19 Å and 4 Sr at 3.50 Å [distorted cuboctahedron]", "Al2": "5 Au (1 at 2.54 and 4 at 2.59 Å) and 4 Sr at 3.48 Å"}, "lowest_mixture_of_other_formulas": [{"formula": "SrAu2Al2", "space_group": "I4/mmm", "share_of_atoms": 0.5, "formation_energy_eV_per_atom": -0.701, "structure_is_from": "OQMD"}, {"formula": "SrAu2Al", "space_group": "Pnma", "share_of_atoms": 0.4, "formation_energy_eV_per_atom": -0.754, "structure_is_by_analogy": true}, {"formula": "Ag", "share_of_atoms": 0.1}], "energy_above_that_mixture_meV_per_atom": 45}, "notes_on_the_results": {"notes": ["No lower state came from starting with parallel spins."]}, "run_times": {"relaxation_and_ground_state": ["The learned potential PET-MAD, first guess at the structure, which DFT may not use (10 atoms): 11 s on 4 vCPUs (Intel Xeon).", "Our DFT code, r²SCAN single point, 5 runs (10 atoms): from 13 s (144 k-points, light settings) to 38 s (384 k-points) on 4 vCPUs (AMD EPYC), summing to 1.9 min.", "Our DFT code, r²SCAN relaxation (10 atoms, 192 k-points, 7 steps): 14 s on 16 vCPUs (AMD EPYC).", "Our DFT code, r²SCAN single point with band energies (10 atoms, 196 k-points, bands at 121 k-points): 17 s on 16 vCPUs (AMD EPYC).", "Our DFT code, r²SCAN single point with density of states (10 atoms, 147 k-points, 1,176-point k-mesh for the density of states): 10 s on 16 vCPUs (AMD EPYC).", "Our DFT code, r²SCAN+SOC single point with density of states (10 atoms, 147 k-points, 1,176-point k-mesh for the density of states): 40 s on 16 vCPUs (AMD EPYC).", "Together these used 30 vCPU-minutes."]}}